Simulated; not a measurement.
{"material": "Ru(0001) on Li₃PO₄(010) (lithiophosphate structure)", "family": "metal films on oxides and halides", "design": {"metal": "Ru(0001)", "substrate": "Li3PO4(010)"}, "interface": "Ru(0001) on Li₃PO₄(010) (lithiophosphate structure)", "metal_structure": "hcp", "model": "A clean film on a clean face, at 0 K. It is strained to a common cell with at least six of its atoms to a layer, and never to a smaller one or a multiple of that, even where the two lattices match, so it usually meets the face at many different sites. The work of adhesion is the work to part them, or twice the metal's surface energy if that is less. The contact angle follows from it by the Young–Dupré equation.", "method": "r²SCAN+rVV10 with PAW at 450 eV, in the DFT code. The learned potential PET-MAD searched for the face's reconstruction and the film's placing, and DFT relaxed the lowest that it found, with the ceramic's lower half held and the film's outer layers rigid. There is no dipole correction. Each material's crystal and surface energy, and an insulator's band edges, were calculated once beforehand, and aren't among this design's timed runs.", "check_against_measurements": {"summary": "The work of adhesion was compared with published wetting, mostly read at second hand (Harding 1970, Ogino 1973, Li 1992, Gladkikh 2015, and others). Nearly all is of liquid drops, whose works were divided by 0.78, the median ratio of the liquids' measured tensions to the calculated surface energies. On 46 pairs, changes were 0.73 J/m² off, against 0.84 for predicting none, but changes of substrate alone were no better than predicting none, and Fe, Co and Ni on silica came out about 1 J/m² too low. So the least change is supported only for a change of metal. A single contact angle, fitted to all pairs, does better, at 0.60. Pairs that reacted in the laboratory were left out, though some are allowed here, such as Ti on MgO. The angle was not scored, and the height and the barrier are unchecked. Three pairs that were found later, on Y₂O₃ and BaTiO₃, were missed by 0.4 to 0.6 J/m², and leave those figures nearly as they are. Only 16 of the listed crystals were compared, so the rest are unchecked, as are films of Sb, Bi and compounds.", "properties": {"work of adhesion": {"bar": "missed, with an error in a change of 0.73 J/m² where at most 0.45 was allowed, and 73% of signs right where 80% were needed", "least_change_taken_as_resolved": "0.8 J/m²"}}, "failed": {"a work of adhesion's change between two substrates": "an error in a change of 0.68 J/m², against a bar of 0.45 and 0.60 for predicting no change"}}, "work_of_adhesion_J_per_m2": 0.83, "work_to_part_J_per_m2": 0.83, "work_to_part_before_sides_relax_J_per_m2": 0.99, "work_to_part_by_PET_MAD_J_per_m2": 0.46, "given_back_as_sides_relax_J_per_m2": {"film": 0.06, "ceramic": 0.1}, "contact_angle_degrees": 138, "metal_surface_energy_J_per_m2": 3.24, "ceramic_surface_energy_mean_of_both_faces_J_per_m2": 0.69, "first_layer_above_highest_ceramic_atom_angstrom": 2.38, "first_layer_to_nearest_ceramic_atom": {"Ru–Li": {"least_angstrom": 2.67, "mean_angstrom": 2.92, "film_atoms": 14, "film_atoms_near_the_least": 9, "near_means_within_angstrom": 0.35}, "Ru–O": {"least_angstrom": 2.33, "mean_angstrom": 2.97, "film_atoms": 14, "film_atoms_near_the_least": 6, "near_means_within_angstrom": 0.35}, "Ru–P": {"least_angstrom": 3.27, "mean_angstrom": 3.84, "film_atoms": 14, "film_atoms_near_the_least": 5, "near_means_within_angstrom": 0.35}}, "in_the_top_angstrom_of_a_cell_of_the_bare_face": "3 O, 3 Li and 1 P", "area_angstrom2": 87.5, "film_principal_strains": [0.0311, -0.0371], "angle_as_laid_between_film_shortest_in_plane_bond_and_face_shortest_repeat_degrees": 28.3, "k_mesh": [5, 2, 1], "electron_barrier_with_HSE06_edges_eV": 4.0, "ceramic_HSE06_gap_on_its_mesh_eV": 8.09, "barrier_range_over_the_middle_atoms_eV": 0.39, "barrier_definition": "The bulk's HSE06 conduction edge, lined up on the electrostatic potential at the slab's middle atoms, less the slab's r²SCAN+rVV10 Fermi level. The range is the span of those atoms' line-ups. That span is between single sites of a thin, relaxed slab, and isn't the mean's error. In 173 test designs the innermost atoms alone moved the mean by at most about 0.25 eV.", "bulk_HSE06_and_r2SCAN_edges_seconds_on_16_CPUs": 37, "crystals": ["Li₃PO₄ is indexed in Pmn21, with a = 6.056 Å, b = 5.193 Å, c = 4.814 Å, as DFT relaxed it. It started from the Crystallography Open Database's entry 9012500, which PET-MAD relaxed first."], "structure_relaxed_by_PET_MAD": {"cell_angstrom": [[4.814, 0.0, 0.0], [0.0, 18.168, 0.0], [0.0, 0.0, 28.309]], "elements": ["Li", "Li", "Li", "Li", "Li", "Li", "O", "O", "O", "O", "O", "O", "O", "O", "O", "P", "P", "P", "Li", "Li", "Li", "O", "O", "O", "O", "O", "O", "Li", "Li", "Li", "P", "P", "P", "O", "O", "O", "O", "O", "O", "O", "O", "O", "Li", "Li", "Li", "Li", "Li", "Li", "Li", "Li", "Li", "Li", "Li", "Li", "O", "O", "O", "O", "O", "O", "O", "O", "O", "P", "P", "P", "Li", "Li", "Li", "O", "O", "O", "O", "O", "O", "Li", "Li", "Li", "P", "P", "P", "O", "O", "O", "O", "O", "O", "O", "O", "O", "Li", "Li", "Li", "Li", "Li", "Li", "Ru", "Ru", "Ru", "Ru", "Ru", "Ru", "Ru", "Ru", "Ru", "Ru", "Ru", "Ru", "Ru", "Ru", "Ru", "Ru", "Ru", "Ru", "Ru", "Ru", "Ru", "Ru", "Ru", "Ru", "Ru", "Ru", "Ru", "Ru", "Ru", "Ru", "Ru", "Ru", "Ru", "Ru", "Ru", "Ru", "Ru", "Ru", "Ru", "Ru", "Ru", "Ru", "Ru", "Ru", "Ru", "Ru", "Ru", "Ru", "Ru", "Ru", "Ru", "Ru", "Ru", "Ru", "Ru", "Ru"], "positions_angstrom": [[0.079, 1.494, 5.554], [0.079, 7.551, 5.554], [0.079, 13.607, 5.554], [0.078, 4.559, 5.559], [0.078, 10.615, 5.559], [0.078, 16.672, 5.559], [1.936, 1.28, 5.5], [1.936, 7.336, 5.5], [1.936, 13.392, 5.5], [1.937, 4.775, 5.501], [1.937, 10.831, 5.501], [1.937, 16.888, 5.501], [3.994, 0.001, 6.161], [3.994, 6.057, 6.161], [3.994, 12.113, 6.161], [2.44, 18.168, 6.186], [2.44, 6.056, 6.186], [2.44, 12.112, 6.186], [2.407, 3.028, 6.254], [2.407, 9.084, 6.254], [2.407, 15.14, 6.254], [4.375, 3.028, 6.551], [4.375, 9.084, 6.551], [4.375, 15.14, 6.551], [1.975, 18.168, 7.674], [1.975, 6.055, 7.674], [1.975, 12.112, 7.674], [0.003, 18.168, 7.948], [0.003, 6.056, 7.948], [0.003, 12.112, 7.948], [0.051, 3.028, 8.024], [0.051, 9.084, 8.024], [0.051, 15.14, 8.024], [1.588, 3.029, 8.049], [1.588, 9.085, 8.049], [1.588, 15.141, 8.049], [4.346, 1.761, 8.741], [4.346, 7.818, 8.741], [4.346, 13.874, 8.741], [4.346, 4.295, 8.741], [4.346, 10.351, 8.741], [4.346, 16.407, 8.741], [2.415, 1.497, 8.813], [2.415, 7.553, 8.813], [2.415, 13.609, 8.813], [2.415, 4.559, 8.813], [2.415, 10.615, 8.813], [2.415, 16.671, 8.813], [-0.004, 1.542, 10.64], [0.006, 7.626, 10.587], [0.0, 13.605, 10.589], [-0.002, 4.577, 10.588], [0.005, 10.557, 10.589], [-0.007, 16.635, 10.644], [1.955, 1.274, 10.733], [1.932, 7.383, 10.665], [1.937, 13.343, 10.682], [1.937, 4.842, 10.682], [1.935, 10.802, 10.667], [1.958, 16.902, 10.736], [4.0, 0.007, 11.498], [3.989, 6.12, 11.367], [3.99, 12.067, 11.37], [2.455, 0.006, 11.462], [2.451, 6.118, 11.382], [2.452, 12.068, 11.384], [2.394, 3.084, 11.467], [2.391, 9.091, 11.501], [2.395, 15.096, 11.473], [4.348, 3.089, 11.784], [4.347, 9.092, 11.846], [4.349, 15.09, 11.791], [1.941, 0.007, 12.93], [1.947, 6.151, 12.843], [1.946, 12.038, 12.844], [0.006, 0.011, 13.339], [0.024, 6.176, 13.142], [0.024, 12.016, 13.145], [0.031, 3.206, 13.242], [0.026, 9.096, 13.303], [0.031, 14.981, 13.25], [1.571, 3.163, 13.246], [1.563, 9.097, 13.317], [1.571, 15.021, 13.253], [4.294, 2.008, 14.068], [4.308, 7.835, 14.033], [4.338, 13.666, 13.887], [4.338, 4.522, 13.872], [4.307, 10.36, 14.028], [4.295, 16.183, 14.067], [2.43, 1.616, 13.945], [2.432, 7.57, 14.015], [2.446, 13.474, 13.968], [2.446, 4.712, 13.963], [2.431, 10.622, 14.016], [2.428, 16.57, 13.949], [4.173, 18.198, 16.514], [6.564, 16.939, 16.522], [4.196, 20.724, 16.39], [6.564, 19.458, 16.524], [4.204, 23.337, 16.382], [6.579, 22.05, 16.48], [4.21, 25.956, 16.347], [6.585, 24.643, 16.462], [4.211, 28.604, 16.346], [6.594, 27.28, 16.443], [4.206, 31.226, 16.376], [6.587, 29.918, 16.46], [4.197, 33.84, 16.388], [6.581, 32.514, 16.476], [5.01, 19.507, 18.554], [7.433, 18.198, 18.574], [5.003, 22.087, 18.502], [7.456, 20.795, 18.534], [4.995, 24.684, 18.478], [7.453, 23.384, 18.508], [5.003, 27.283, 18.465], [7.455, 25.985, 18.489], [4.996, 29.883, 18.476], [7.455, 28.58, 18.488], [5.003, 32.479, 18.5], [7.454, 31.181, 18.505], [5.009, 16.891, 18.552], [7.456, 33.77, 18.532], [4.197, 18.199, 20.681], [6.604, 16.901, 20.681], [4.197, 20.794, 20.681], [6.604, 19.497, 20.681], [4.197, 23.39, 20.681], [6.604, 22.092, 20.681], [4.197, 25.985, 20.681], [6.604, 24.688, 20.681], [4.197, 28.581, 20.681], [6.604, 27.283, 20.681], [4.197, 31.176, 20.681], [6.604, 29.879, 20.681], [4.197, 33.772, 20.681], [6.604, 32.474, 20.681], [5.0, 19.497, 22.809], [7.407, 18.199, 22.809], [5.0, 22.092, 22.809], [7.407, 20.794, 22.809], [5.0, 24.688, 22.809], [7.407, 23.39, 22.809], [5.0, 27.283, 22.809], [7.407, 25.985, 22.809], [5.0, 29.879, 22.809], [7.407, 28.581, 22.809], [5.0, 32.474, 22.809], [7.407, 31.176, 22.809], [5.0, 16.901, 22.809], [7.407, 33.772, 22.809]]}, "structure_relaxed_by_DFT": {"cell_angstrom": [[4.814, 0.0, 0.0], [0.0, 18.168, 0.0], [0.0, 0.0, 28.309]], "elements": ["Li", "Li", "Li", "Li", "Li", "Li", "O", "O", "O", "O", "O", "O", "O", "O", "O", "P", "P", "P", "Li", "Li", "Li", "O", "O", "O", "O", "O", "O", "Li", "Li", "Li", "P", "P", "P", "O", "O", "O", "O", "O", "O", "O", "O", "O", "Li", "Li", "Li", "Li", "Li", "Li", "Li", "Li", "Li", "Li", "Li", "Li", "O", "O", "O", "O", "O", "O", "O", "O", "O", "P", "P", "P", "Li", "Li", "Li", "O", "O", "O", "O", "O", "O", "Li", "Li", "Li", "P", "P", "P", "O", "O", "O", "O", "O", "O", "O", "O", "O", "Li", "Li", "Li", "Li", "Li", "Li", "Ru", "Ru", "Ru", "Ru", "Ru", "Ru", "Ru", "Ru", "Ru", "Ru", "Ru", "Ru", "Ru", "Ru", "Ru", "Ru", "Ru", "Ru", "Ru", "Ru", "Ru", "Ru", "Ru", "Ru", "Ru", "Ru", "Ru", "Ru", "Ru", "Ru", "Ru", "Ru", "Ru", "Ru", "Ru", "Ru", "Ru", "Ru", "Ru", "Ru", "Ru", "Ru", "Ru", "Ru", "Ru", "Ru", "Ru", "Ru", "Ru", "Ru", "Ru", "Ru", "Ru", "Ru", "Ru", "Ru"], "positions_angstrom": [[0.079, 1.494, 5.554], [0.079, 7.551, 5.554], [0.079, 13.607, 5.554], [0.078, 4.559, 5.559], [0.078, 10.615, 5.559], [0.078, 16.672, 5.559], [1.936, 1.28, 5.5], [1.936, 7.336, 5.5], [1.936, 13.392, 5.5], [1.937, 4.775, 5.501], [1.937, 10.831, 5.501], [1.937, 16.888, 5.501], [3.994, 0.001, 6.161], [3.994, 6.057, 6.161], [3.994, 12.113, 6.161], [2.44, 18.168, 6.186], [2.44, 6.056, 6.186], [2.44, 12.112, 6.186], [2.407, 3.028, 6.254], [2.407, 9.084, 6.254], [2.407, 15.14, 6.254], [4.375, 3.028, 6.551], [4.375, 9.084, 6.551], [4.375, 15.14, 6.551], [1.975, 18.168, 7.674], [1.975, 6.055, 7.674], [1.975, 12.112, 7.674], [0.003, 18.168, 7.948], [0.003, 6.056, 7.948], [0.003, 12.112, 7.948], [0.051, 3.028, 8.024], [0.051, 9.084, 8.024], [0.051, 15.14, 8.024], [1.588, 3.029, 8.049], [1.588, 9.085, 8.049], [1.588, 15.141, 8.049], [4.346, 1.761, 8.741], [4.346, 7.818, 8.741], [4.346, 13.874, 8.741], [4.346, 4.295, 8.741], [4.346, 10.351, 8.741], [4.346, 16.407, 8.741], [2.415, 1.497, 8.813], [2.415, 7.553, 8.813], [2.415, 13.609, 8.813], [2.415, 4.559, 8.813], [2.415, 10.615, 8.813], [2.415, 16.671, 8.813], [-0.005, 1.543, 10.647], [0.002, 7.629, 10.602], [-0.007, 13.609, 10.601], [-0.007, 4.57, 10.6], [0.001, 10.551, 10.601], [-0.005, 16.631, 10.648], [1.951, 1.273, 10.711], [1.929, 7.383, 10.657], [1.929, 13.34, 10.667], [1.93, 4.841, 10.666], [1.928, 10.799, 10.657], [1.951, 16.901, 10.712], [3.996, 0.003, 11.474], [3.984, 6.114, 11.361], [3.983, 12.067, 11.362], [2.45, 0.003, 11.442], [2.442, 6.114, 11.376], [2.442, 12.067, 11.376], [2.39, 3.078, 11.474], [2.385, 9.091, 11.516], [2.388, 15.1, 11.479], [4.341, 3.084, 11.775], [4.346, 9.092, 11.841], [4.341, 15.092, 11.783], [1.931, 0.004, 12.903], [1.932, 6.142, 12.832], [1.931, 12.041, 12.832], [-0.001, 0.006, 13.318], [0.011, 6.162, 13.147], [0.011, 12.024, 13.147], [0.017, 3.19, 13.241], [0.017, 9.094, 13.306], [0.016, 14.99, 13.249], [1.56, 3.154, 13.242], [1.557, 9.094, 13.326], [1.559, 15.025, 13.251], [4.28, 1.984, 14.047], [4.293, 7.831, 14.024], [4.316, 13.678, 13.884], [4.317, 4.504, 13.872], [4.293, 10.36, 14.02], [4.279, 16.199, 14.05], [2.414, 1.595, 13.937], [2.415, 7.552, 14.002], [2.425, 13.475, 13.948], [2.427, 4.704, 13.942], [2.415, 10.634, 14.003], [2.413, 16.585, 13.942], [4.186, 18.192, 16.5], [6.582, 16.932, 16.513], [4.204, 20.727, 16.388], [6.582, 19.454, 16.514], [4.218, 23.333, 16.373], [6.593, 22.054, 16.473], [4.223, 25.956, 16.349], [6.598, 24.641, 16.454], [4.224, 28.593, 16.348], [6.601, 27.275, 16.439], [4.22, 31.219, 16.368], [6.598, 29.909, 16.452], [4.205, 33.826, 16.386], [6.594, 32.499, 16.471], [5.025, 19.496, 18.515], [7.442, 18.192, 18.542], [5.027, 22.078, 18.48], [7.45, 20.793, 18.521], [5.025, 24.676, 18.456], [7.448, 23.385, 18.489], [5.031, 27.276, 18.455], [7.447, 25.977, 18.479], [5.026, 29.876, 18.454], [7.447, 28.576, 18.478], [5.027, 32.475, 18.479], [7.448, 31.168, 18.488], [5.025, 16.889, 18.515], [7.45, 33.76, 18.52], [4.203, 18.192, 20.623], [6.61, 16.894, 20.623], [4.203, 20.788, 20.623], [6.61, 19.49, 20.623], [4.203, 23.383, 20.623], [6.61, 22.086, 20.623], [4.203, 25.979, 20.623], [6.61, 24.681, 20.623], [4.203, 28.574, 20.623], [6.61, 27.276, 20.623], [4.203, 31.17, 20.623], [6.61, 29.872, 20.623], [4.203, 33.765, 20.623], [6.61, 32.467, 20.623], [5.006, 19.49, 22.751], [7.413, 18.192, 22.751], [5.006, 22.086, 22.751], [7.413, 20.788, 22.751], [5.006, 24.681, 22.751], [7.413, 23.383, 22.751], [5.006, 27.276, 22.751], [7.413, 25.979, 22.751], [5.006, 29.872, 22.751], [7.413, 28.574, 22.751], [5.006, 32.467, 22.751], [7.413, 31.17, 22.751], [5.006, 16.894, 22.751], [7.413, 33.765, 22.751]]}, "run_times": ["search of a film's placings with PET-MAD (152 atoms): 120 s on 16 vCPUs (AMD EPYC).", "r²SCAN+rVV10 relaxation of a slab, 5 runs (56 to 152 atoms): 42 to 426 s each on 16 vCPUs (AMD EPYC, Intel Xeon).", "r²SCAN+rVV10 levels of a slab (152 atoms): 139 s on 16 vCPUs (Intel Xeon)."]}